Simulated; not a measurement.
{"title": "On chlorinated monoclinic HfO₂(-111), with 9.2 Cl per nm², one Hf atom takes 4 SCH₃ in exchange for the surface's halide", "sort": "ligand exchange", "process": "A model of a step in thermal atomic layer etching. Materials and reagents are varied systematically, so this pair needn't be a known or workable etch.", "surface": "chlorinated monoclinic HfO₂(-111), with 9.2 Cl per nm². The reacting atom is one of the top Hf atoms, chosen for its bonds to Cl. As prepared it has 4 O and 3 Cl as neighbours, of which no Cl is terminal. But the starting surface here is a rebuilt form that a search found, 0.76 eV below the prepared one in r²SCAN+rVV10, in which the Hf atom has already come out onto the surface, 3.2 Å from its site, and has 5 Cl and 1 O as neighbours. Some O and Cl have also changed sites.", "notation": "Each energy is that of its equation's right side less the left, so it's negative where energy is released. What isn't in square brackets is a gas.", "series": [{"series": "On chlorinated monoclinic HfO₂(-111), with 9.2 Cl per nm², one Hf atom takes 4 of an anionic ligand in exchange for the surface's halide", "what_changes": "the ligand", "here": "SCH₃"}, {"series": "On chlorinated monoclinic HfO₂(-111), with 9.2 Cl per nm², one Hf atom takes one SCH₃ after another", "what_changes": "their number", "here": 4}, {"series": "On chlorides, heavier halides and chlorinated surfaces, a metal atom takes as many SCH₃ as its valence", "what_changes": "the surface", "here": "chlorinated monoclinic HfO₂(-111), with 9.2 Cl per nm²"}], "method": {"slab": "The slab was cut from the bulk crystal, with 3 trilayers, of which the lowest is held. Some of the top layer's O were each exchanged for two Cl, at places that were sought with the learned potential PET-MAD and ranked in r²SCAN+rVV10. Its back has the same ending, which is held too. For this record DFT relaxed all but the 42 held atoms of the slab's 120 (Hf₃₆O₆₀Cl₂₄), in a periodic cell of 11.87 by 12.09 Å at 114° (1.31 nm²) that is 30 Å high.", "dft": "Plane-wave PAW DFT in our DFT code, with a cutoff of 570 eV (around which the plane waves fade out), the Γ point alone, Gaussian smearing of 0.02 eV and a dipole correction. Each gas is one molecule in a box, at the same cutoff. Structures were converged on r²SCAN+rVV10's own forces, to 0.03 eV/Å unless a doubt says otherwise, by our optimiser, in which a learned potential only chooses the next point. Each energy is then a single point with a search for lower electronic states, magnetic ones included. The values in HSE06-D3(BJ), rev-vdW-DF2, RPBE and ωB97M-V are such single points on r²SCAN+rVV10's structures, and not those methods' own minima or saddles. RPBE has no dispersion term, so can put a state that dispersion binds, as it does a large adsorbed molecule, far too high.", "search": "Each changed surface was searched with the potential PET-MAD-S 1.6, learned from r²SCAN without spin, with D3(BJ) added, in 288 to 576 relaxations from random starts, short hot dynamics, ligands placed anew and hops of anions. Only forms in which every ligand is whole and bonded to the reacting atom, and no other metal atom has moved by over 1.6 Å, were counted. Those counts include a deeper search, from new starts and with more moves of anions, for the starting surface, the surface with 3 SCH₃ on its Hf atom and 3 Cl fewer, the surface with 4 SCH₃ on its Hf atom and 4 Cl fewer and the surface without its Hf atom and 4 Cl. The prepared surface stays the start unless DFT puts another form over 0.1 eV lower. The vacancy was also searched without the limit on moves, which gained 0.1 eV at most. More starts were then made from these states' forms and their relatives' (with other ligands, or more or fewer, on this slab or a like one), and most were first relaxed and ranked with a second learned potential. Such a start led DFT to the given form of [the starting surface], [the surface with 3 SCH₃ on its Hf atom and 3 Cl fewer] and [the surface with 4 SCH₃ on its Hf atom and 4 Cl fewer]. This record's counts and times leave out that ranking, and the starts that weren't kept. Molecules' shapes and spins were searched with the learned potential OrbMol-v2. DFT relaxed the lowest one or few of each, and its own lowest is given. A lower form may exist."}, "known_errors": ["This sort missed our check against the temperatures at which chlorosilanes and TiCl₄ begin to etch fluoride powders, which tests only an order. Over 17 cases, the energy of an atom's whole removal from one flat face in r²SCAN+rVV10 put 28 of 38 like pairs (74%) in the measured order, where the mark was 75% and chance gives 50%. Those cases rest on seven slabs, and no other ligand or sort of surface was tested.", "A search with twice the effort and another seed led DFT to a form of one of the changed surfaces over 0.1 eV lower in 11 of 46 repeated cases (by up to 1.33 eV). Those repeats were made without any deeper search. On halides, slabs with 1.5 to 2.1 times the atoms changed 12 cases' energies by 0.076 eV on average (2.1% of their mean size), and by at most 0.22. VASP, on the same structures and where it found the same total moments, changed 26 cases' energies by 0.035 eV on average (1.3% of their mean size), and by at most 0.18. A finer k-mesh changed 24 cases' energies by 0.007 eV on average (0.2% of their mean size), and by at most 0.08.", "With two or more ligands on the atom, one search alone can miss a far lower form. ", "Molecules and crystals passed our check of the changes between like cases, against measured or tabulated enthalpies, which include the vibrations that these energies lack. r²SCAN+rVV10's mean errors, with their shares of the enthalpies' mean size, were 0.17 eV (5%) for 19 sublimations of halides, 0.10 eV (9%) for 13 gaseous dimers and adducts, 0.31 eV (33%) for 9 gas reactions that each exchange two to four F for Cl (half of it from InF₃ alone) and 0.33 eV (35%) for 4 reactions that form gaseous acetylacetonates. In the first two groups its values mostly lie above the enthalpies. On r²SCAN+rVV10's structures the four shares were 4, 8, 50 and 52% in HSE06-D3(BJ); 11, 10, 39 and 46% in rev-vdW-DF2; 43, 42, 41 and 53% in RPBE; 4, 5, 35 and 24% in ωB97M-V.", "Energies are electronic ones, extrapolated to no smearing, with no zero-point, thermal or entropy terms and no spin–orbit coupling. They hold for this slab and coverage, and the slab's size wasn't varied for this case.", "These are differences between minima. No barrier was calculated, nor any decomposition of the ligands, and each gas is the one written molecule, though some would condense or form larger ones."], "doubts": ["Its Cl are crowded, as close as about 3 Å, so taking one off also releases strain."], "values": [{"quantity": "energy to take up the last ligand from its acid", "definition": "[the surface with 3 SCH₃ on its Hf atom and 3 Cl fewer] + CH₃SH → [the surface with 4 SCH₃ on its Hf atom and 4 Cl fewer] + HCl", "eV": {"r²SCAN+rVV10": 0.59, "HSE06-D3(BJ)": 0.47, "rev-vdW-DF2": 0.58, "RPBE": 0.93, "ωB97M-V": 0.57}, "agreement": "The 4 methods with dispersion agree on the sign, and span 0.12 eV, or 20% of r²SCAN+rVV10's value. RPBE, without dispersion, has the same sign as r²SCAN+rVV10."}, {"quantity": "energy for the atom to leave with its ligands", "definition": "[the surface with 4 SCH₃ on its Hf atom and 4 Cl fewer] → [the surface without its Hf atom and 4 Cl] + Hf(SCH₃)₄", "eV": {"r²SCAN+rVV10": 3.57, "HSE06-D3(BJ)": 4.21, "rev-vdW-DF2": 3.07, "ωB97M-V": 3.95}}, {"quantity": "energy for the atom to leave as its plain halide", "definition": "[the starting surface] → [the surface without its Hf atom and 4 Cl] + HfCl₄", "eV": {"r²SCAN+rVV10": 2.27, "HSE06-D3(BJ)": 2.53, "rev-vdW-DF2": 1.85, "RPBE": 0.02, "ωB97M-V": 2.51}, "agreement": "The 4 methods with dispersion agree on the sign, and span 0.68 eV, or 30% of r²SCAN+rVV10's value."}, {"quantity": "energy of the whole removal from this site", "definition": "[the starting surface] + 4 CH₃SH → [the surface without its Hf atom and 4 Cl] + Hf(SCH₃)₄ + 4 HCl", "eV": {"r²SCAN+rVV10": 5.13, "HSE06-D3(BJ)": 5.27, "rev-vdW-DF2": 4.59, "RPBE": 3.1, "ωB97M-V": 5.47}, "agreement": "The 4 methods with dispersion agree on the sign, and span 0.88 eV, or 17% of r²SCAN+rVV10's value. RPBE, without dispersion, has the same sign as r²SCAN+rVV10."}], "notes": ["With 3 SCH₃, 1 of the surface's own O has changed site. That state's energy includes this, on which the methods can differ much.", "With 3 SCH₃, the Hf atom has moved 3.3 Å from its place in the rebuilt surface.", "With 3 SCH₃, a ligand is mainly bonded to a neighbouring Hf atom.", "With 4 SCH₃, 1 of the surface's own O has changed site. That state's energy includes this, on which the methods can differ much.", "With 4 SCH₃, the Hf atom has moved 3.3 Å from its place in the rebuilt surface.", "With 4 SCH₃, a ligand is mainly bonded to a neighbouring Hf atom.", "Around the vacancy, 1 of the surface's own O has changed site. That state's energy includes this, on which the methods can differ much."], "states": {"about": "All of these are r²SCAN+rVV10's, unless a key names another method. An atom's number is its place in the cell, and a bonded neighbour is any atom within about 1.3 times the sum of the covalent radii. A slab's gap and edges are those of the whole thin slab at its k-points, surface states and underside included, so they aren't the material's own. Where a molecule has no bound empty level, its LUMO is a state of its box. The dipole is the whole cell's, and is positive where its positive end is on top. Numbers differ from state to state. Positions are those of the reacting atom, its ligands and their bonded neighbours, or of the atoms around a vacancy, with the vacuum along +z.", "each": [{"state": "the starting surface", "formula": "Hf₃₆O₆₀Cl₂₄", "other_starts_relaxed_by_dft_lie_higher_by_eV": [0.72, 0.72, 0.75, 0.76], "bonded_neighbours_Å": {"Hf107": "O104 2.06, Cl109 2.29, Cl110 2.34, Cl120 2.50, Cl114 2.52, Cl116 2.86"}, "bonds_that_tie_it_to_the_surface_Å": {"Hf107": [2.06, 2.5, 2.52, 2.86]}, "bader_charges_e": {"Hf107": 2.5}, "gap_eV": {"r²SCAN+rVV10": 3.55, "HSE06-D3(BJ)": 4.51}, "band_edges_from_the_vacuum_eV": {"r²SCAN+rVV10": {"highest_filled": -7.9, "lowest_empty": -4.36}, "HSE06-D3(BJ)": {"highest_filled": -8.5, "lowest_empty": -4.0}}, "dipole_e_Å": -0.1, "positions_Å": "O104 6.71 9.08 15.71; Hf107 6.29 8.54 17.65; Cl109 7.94 8.76 19.23; Cl110 4.61 7.65 19.00; Cl114 7.03 6.25 16.92; Cl116 3.93 8.69 16.04; Cl120 5.54 10.93 17.63"}, {"state": "the surface with 3 SCH₃ on its Hf atom and 3 Cl fewer", "formula": "Hf₃₆C₃H₉S₃O₆₀Cl₂₁", "other_starts_relaxed_by_dft_lie_higher_by_eV": [0.55, 0.55, 0.74, 1.44, 1.51, 1.52, 1.55], "bonded_neighbours_Å": {"Hf107": "O97 2.02, Cl115 2.38, Cl110 2.48, S128 2.47, S118 2.49, S123 2.99"}, "bonds_that_tie_it_to_the_surface_Å": {"Hf107": [2.02, 2.48]}, "ligands'_bonds_to_metal_atoms_Å": ["SCH₃: S118–Hf89 2.63, S118–Hf107 2.49", "SCH₃: S123–Hf88 2.59, S123–Hf101 2.83, S123–Hf107 2.99", "SCH₃: S128–Hf100 2.83, S128–Hf107 2.47"], "rise_from_its_starting_place_Å": -0.43, "bader_charges_e": {"Hf107": 2.41, "S118": -0.65, "S123": -0.67, "S128": -0.61, "sum over the ligands": -1.59}, "gap_eV": {"r²SCAN+rVV10": 3.34, "HSE06-D3(BJ)": 4.18}, "dipole_e_Å": 0.6}, {"state": "the surface with 4 SCH₃ on its Hf atom and 4 Cl fewer", "formula": "Hf₃₆C₄H₁₂S₄O₆₀Cl₂₀", "other_starts_relaxed_by_dft_lie_higher_by_eV": [0.61, 0.61, 0.62, 2.9, 2.92, 2.94, 3.09], "bonded_neighbours_Å": {"Hf107": "O97 2.01, Cl114 2.40, S132 2.48, S127 2.48, S117 2.52, S122 3.04"}, "bonds_that_tie_it_to_the_surface_Å": {"Hf107": [2.01]}, "ligands'_bonds_to_metal_atoms_Å": ["SCH₃: S117–Hf89 2.61, S117–Hf107 2.52", "SCH₃: S122–Hf88 2.59, S122–Hf101 2.82, S122–Hf107 3.04", "SCH₃: S127–Hf100 2.82, S127–Hf107 2.48", "SCH₃: S132–Hf95 2.79, S132–Hf107 2.48"], "rise_from_its_starting_place_Å": -0.41, "bader_charges_e": {"Hf107": 2.37, "S117": -0.65, "S122": -0.67, "S127": -0.62, "S132": -0.66, "sum over the ligands": -2.16}, "gap_eV": {"r²SCAN+rVV10": 3.22, "HSE06-D3(BJ)": 4.07}, "band_edges_from_the_vacuum_eV": {"r²SCAN+rVV10": {"highest_filled": -6.39, "lowest_empty": -3.17}, "HSE06-D3(BJ)": {"highest_filled": -6.89, "lowest_empty": -2.82}}, "dipole_e_Å": 0.77, "positions_Å": "Hf88 2.08 9.03 14.41; Hf89 7.85 5.36 14.53; Hf95 1.96 5.73 14.66; O97 3.91 5.25 15.39; Hf100 4.52 3.30 14.86; Hf101 5.27 10.65 14.80; Hf107 4.45 5.84 17.24; Cl114 4.65 6.86 19.41; S117 6.92 6.11 16.85; C118 7.78 5.66 18.39; H119 7.28 4.82 18.85; H120 8.81 5.42 18.13; H121 7.75 6.54 19.04; S122 3.89 8.64 16.22; C123 3.85 9.70 17.71; H124 3.66 10.74 17.45; H125 4.81 9.60 18.21; H126 3.06 9.35 18.37; S127 5.03 3.45 17.63; C128 3.66 2.62 18.51; H129 3.55 3.09 19.49; H130 2.73 2.69 17.96; H131 3.94 1.57 18.63; S132 1.99 5.62 17.45; C133 1.29 6.66 18.77; H134 2.01 6.69 19.58; H135 0.35 6.22 19.09; H136 1.10 7.66 18.38"}, {"state": "CH₃SH", "formula": "CH₄S", "bonded_neighbours_Å": {"H1": "S2 1.34"}, "bader_charges_e": {"H1": -0.06, "S2": 0.02}}, {"state": "HCl", "formula": "HCl", "bonded_neighbours_Å": {"H1": "Cl2 1.28"}, "bader_charges_e": {"H1": 0.29, "Cl2": -0.29}}, {"state": "the surface without its Hf atom and 4 Cl", "formula": "Hf₃₅O₆₀Cl₂₀", "other_starts_relaxed_by_dft_lie_higher_by_eV": [0.0, 0.34, 0.34, 0.5], "bonded_neighbours_Å": {"Cl115": "Hf94 2.48, Hf101 2.60", "O104": "Hf88 1.93, Hf101 1.98", "Hf101": "O104 1.98, O98 1.98, O77 2.00, O93 2.15, O87 2.29, Cl115 2.60", "Hf94": "O99 2.06, O85 2.11, O82 2.12, O93 2.16, O73 2.22, Cl115 2.48, Cl111 2.68", "Cl108": "Hf59 2.53, Hf89 2.55", "Cl109": "Hf95 2.54, Hf100 2.62", "Hf89": "O105 2.04, O80 2.05, O85 2.20, O83 2.25, O71 2.34, Cl114 2.38, Cl108 2.55", "Hf88": "O104 1.93, O84 2.08, O92 2.14, O79 2.20, O72 2.24, O87 2.26, Cl113 2.69"}, "gap_eV": {"r²SCAN+rVV10": 3.48, "HSE06-D3(BJ)": 4.45}, "dipole_e_Å": 0.34, "positions_Å": "Hf88 2.24 9.04 14.48; Hf89 7.80 5.41 14.71; Hf94 8.46 9.37 14.71; Hf101 5.12 10.62 14.81; O104 3.85 9.27 15.52; Cl108 5.81 6.82 13.96; Cl109 3.71 5.14 16.27; Cl115 6.57 9.03 16.29"}, {"state": "Hf(SCH₃)₄", "formula": "HfC₄H₁₂S₄", "other_starts_relaxed_by_dft_lie_higher_by_eV": [0.05], "bonded_neighbours_Å": {"Hf1": "S17 2.39, S7 2.39, S2 2.40, S12 2.41"}, "bader_charges_e": {"Hf1": 2.12, "S2": -0.54, "S7": -0.55, "S12": -0.58, "S17": -0.56}, "homo_lumo_gap_eV": {"r²SCAN+rVV10": 3.72, "HSE06-D3(BJ)": 4.51}, "positions_Å": "Hf1 9.37 9.75 8.13; S2 10.48 10.45 6.12; C3 11.91 10.82 7.20; H4 12.09 11.90 7.22; H5 11.78 10.49 8.25; H6 12.79 10.30 6.83; S7 7.05 9.39 7.66; C8 6.83 11.16 7.20; H9 7.73 11.76 7.38; H10 6.57 11.22 6.15; H11 6.02 11.57 7.81; S12 9.68 11.34 9.92; C13 8.14 11.14 10.90; H14 8.40 11.36 11.94; H15 7.39 11.86 10.56; H16 7.75 10.13 10.83; S17 10.25 7.65 8.86; C18 10.00 6.79 7.26; H19 9.32 7.32 6.60; H20 9.57 5.81 7.47; H21 10.96 6.68 6.76"}, {"state": "HfCl₄", "formula": "HfCl₄", "bonded_neighbours_Å": {"Hf1": "Cl5 2.30, Cl4 2.30, Cl2 2.30, Cl3 2.30"}, "bader_charges_e": {"Hf1": 2.39, "Cl5": -0.6}}]}, "run_times": ["r²SCAN+rVV10 relaxation in our DFT code, with the learned potential PET-MAD choosing the steps, 33 runs (115 to 136 atoms): 49 to 739 s each on 16 vCPUs (AMD EPYC, AMD EPYC 9755, Intel Xeon).", "r²SCAN+rVV10 single point in our DFT code, with a search for lower electronic states, 33 runs (115 to 136 atoms): 109 to 629 s each on 16 vCPUs (AMD EPYC, AMD EPYC 9755, Intel Xeon).", "search for low forms with the learned potential PET-MAD and D3(BJ), 10 runs (115 to 136 atoms): 1,262 to 5,936 s each on 16 vCPUs (AMD EPYC, Intel Xeon).", "search for low forms with the learned potential PET-MAD and D3(BJ), 3 runs (115 to 120 atoms): 1,703 to 2,134 s each on 32 vCPUs (AMD EPYC, Intel Xeon).", "rev-vdW-DF2 single point in our DFT code, with a search for lower electronic states, 5 runs (115 to 136 atoms): 59 to 273 s each on 16 vCPUs (AMD EPYC, AMD EPYC 9755).", "RPBE single point in our DFT code, with a search for lower electronic states, 5 runs (115 to 136 atoms): 42 to 155 s each on 16 vCPUs (AMD EPYC, AMD EPYC 9755).", "HSE06-D3(BJ) single point in our DFT code, with a search for lower electronic states, 3 runs (120 to 136 atoms): 22 to 26 s each on one H100.", "ωB97M-V single point in our DFT code, with a search for lower electronic states, 3 runs (120 to 136 atoms): 76 to 77 s each on one H100.", "search for a molecule's low forms with the learned potential OrbMol-v2, 4 runs (2 to 21 atoms): 9 to 72 s each on 8 vCPUs (AMD EPYC, Intel Xeon).", "r²SCAN+rVV10 relaxation of a molecule in our DFT code, with the learned potential OrbMol-v2 choosing the steps, 5 runs (2 to 21 atoms): 13 to 188 s each on 16 vCPUs (AMD EPYC, Intel Xeon).", "r²SCAN+rVV10 single point of a molecule in our DFT code, with a search for lower electronic states, 3 runs (2 to 6 atoms): 37 to 41 s each on 8 vCPUs (AMD EPYC).", "rev-vdW-DF2 single point of a molecule in our DFT code, with a search for lower electronic states, 3 runs (2 to 6 atoms): 21 to 25 s each on 8 vCPUs (AMD EPYC).", "RPBE single point of a molecule in our DFT code, with a search for lower electronic states, 3 runs (2 to 6 atoms): 9 to 13 s each on 8 vCPUs (AMD EPYC).", "HSE06-D3(BJ) single point of a molecule in our DFT code, with a search for lower electronic states, 2 runs (2 to 6 atoms): 17 to 25 s each on 8 vCPUs (AMD EPYC).", "ωB97M-V single point of a molecule in our DFT code, with a search for lower electronic states, 2 runs (2 to 6 atoms): 60 to 85 s each on 8 vCPUs (AMD EPYC).", "HSE06-D3(BJ) single point in our DFT code, with a search for lower electronic states (115 atoms): 23 s on one H200.", "ωB97M-V single point in our DFT code, with a search for lower electronic states (115 atoms): 60 s on one H200.", "r²SCAN+rVV10 single point of a molecule in our DFT code, with a search for lower electronic states, 2 runs (21 atoms): 102 to 136 s each on 16 vCPUs (AMD EPYC, Intel Xeon).", "rev-vdW-DF2 single point of a molecule in our DFT code, with a search for lower electronic states (21 atoms): 43 s on 16 vCPUs (Intel Xeon).", "RPBE single point of a molecule in our DFT code, with a search for lower electronic states (21 atoms): 27 s on 16 vCPUs (Intel Xeon).", "HSE06-D3(BJ) single point of a molecule in our DFT code, with a search for lower electronic states (21 atoms): 140 s on 16 vCPUs (Intel Xeon).", "ωB97M-V single point of a molecule in our DFT code, with a search for lower electronic states (21 atoms): 416 s on 16 vCPUs (Intel Xeon).", "HSE06-D3(BJ) single point of a molecule in our DFT code, with a search for lower electronic states (5 atoms): 12 s on one H100.", "ωB97M-V single point of a molecule in our DFT code, with a search for lower electronic states (5 atoms): 16 s on one H200.", "HSE06-D3(BJ) single point in our DFT code, with a search for lower electronic states (115 atoms): 547 s on 16 vCPUs (AMD EPYC).", "ωB97M-V single point in our DFT code, with a search for lower electronic states (115 atoms): 2,744 s on 16 vCPUs (AMD EPYC)."]}